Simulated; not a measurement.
{"formula": "MgPtSn2", "space_group": "P2_1/m", "property": "orbital make-up of the electronic states", "method": {"name": "r²SCAN, with Löwdin's projections of the states", "program": "our DFT code", "known_error": "In our tests on 61 crystals, our DFT code and VASP agreed within 0.05 eV on a centre and 1 point on a share nine times in ten, but another choice of orbitals often changes a share by 10 to 60% of itself, and typically moves a centre by 0.1 eV, or by 0.3 for an early metal's d and 0.7 for a metal's p."}, "notes": ["Our DFT code projects the states on free atoms' orbitals, made orthogonal by Löwdin's method, and our own script averages over energy, so counts and shares are approximate.", "A shell's centre is the mean energy of the middle 80% of its filled states, over all its element's atoms, and its marks are the means around their 10% and 90% points. Its count includes its share of the bonds, so a formally empty shell has one too.", "Energies are from the Fermi level, and states are counted down to −12 eV, or −17 for Sn 5s and Sn 5p. A shell may have gaps between its marks, so its centre is a mean and needn't be a level. Weight in a distant band can pull a mark far out, and the centre too.", "Densities of states are of both spins, and are converged to about 5%, except beside narrow peaks and in dips. Those at the Fermi level are averaged over about 0.1 eV, so beside a steep edge they take in its tail.", "The rest of the states lies in shells that aren't named, such as most elements' outer s, or in no orbital, as between the atoms. Most metals' empty p shells aren't projected on, so their neighbours' counts and shares take in part of that weight.", "These states are calculated without spin–orbit coupling, which would split Pt 5d and Sn 5p.", "The remaining notes are on the crystal's structure and ground state.", "r²SCAN puts grey tin, the reference for Sn, about 0.1 eV per atom too far below white tin, the metal (against the real difference in Mehl et al., arXiv:2010.07168). So a metal's formation energy can be about 0.1 eV too high for each Sn atom, as our fit to measured intermetallics also finds, with a wide scatter. That changes its energy above the hull only where elemental Sn is a competing phase."], "structure": {"cell": {"a": 4.159, "b": 8.26, "c": 5.305, "beta": 110}, "sites": [["Mg", "2e", 0.0669, 0.25, 0.1368], ["Pt", "2e", 0.7726, 0.25, 0.5599], ["Sn", "4f", 0.3474, 0.0472, 0.7191]], "relaxed_in": "r²SCAN", "starting_structure": "a calculated one from the Alexandria database"}, "values": {"filled_shells": {"Pt 5d": {"electrons_per_atom": 9.1, "centre_eV": -4.13, "lower_mark_eV": -5.7, "upper_mark_eV": -2.5}, "Sn 5s": {"electrons_per_atom": 1.5, "centre_eV": -7.8, "lower_mark_eV": -10.7, "upper_mark_eV": -2.0}, "Sn 5p": {"electrons_per_atom": 2.9, "centre_eV": -4.02, "lower_mark_eV": -8.2, "upper_mark_eV": -1.0}}, "states_at_the_fermi_level_per_eV_per_atom": 0.29, "mean_states_per_eV_per_atom_in_ranges_from_the_fermi_level": {"−1.5 to 0 eV": 0.31, "−0.3 to 0 eV": 0.28, "0 to 0.3 eV": 0.29, "0 to 1.5 eV": 0.38}, "shares_at_the_fermi_level_percent": {"Sn 5p": 40, "Sn 5s": 23, "Pt 5d": 19, "the rest": 18}, "states_at_the_fermi_level_per_eV_per_atom_of_its_element": {"Pt 5d": 0.22, "Sn 5s": 0.13, "Sn 5p": 0.23}}, "ground_state": {"method": "r²SCAN", "program": "our DFT code", "energy_above_hull_meV_per_atom": 138, "magnetic_order": "none"}, "notes_on_the_results": {"notes": ["Within 1.5 eV of the Fermi level the density of states, per eV and atom and averaged over about 0.1 eV, is highest (0.43) at +1.00 eV. Within 1.5 eV of the Fermi level it is lowest (0.27) at −0.60 eV."]}, "run_times": {"this_property": ["Our DFT code, r²SCAN single point with density of states (8 atoms, 315 k-points, 1,768-point k-mesh for the density of states): 52 s on 16 vCPUs (Intel Xeon)."]}}